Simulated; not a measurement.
{"formula": "AgZnF5", "space_group": "P2_1/c", "property": "relaxed structure and formation energy", "method": {"name": "r²SCAN", "program": "dft", "known_error": "On oxides and halides in our tests, it missed measured formation enthalpies by 0.07 eV per atom and volumes by 1% on average. Its competing phases and elements may have used any of our builds. Put on one zero, their energies agreed within 0.13 meV per atom in nine of ten, but about one magnetic run in fifty ended in another state."}, "notes": ["A learned potential took the relaxation's first steps, and DFT finished it. No distortion of lower symmetry was looked for, except any that an order of spins or orbitals brings, so the crystal may be unstable against one.", "The hull is built from a list of measured and predicted phases of these elements, in the same method. Most of those were relaxed by a learned potential and then loosely by DFT, which in a few left the potential's cell as it was.", "In our tests the cohesive energies of 22 transition metals missed by 0.4 eV per atom on average, and a compound carries its elements' errors in proportion.", "A label such as F1 counts that element's sites, in the structure's order.", "The formation energy is relative to fcc Ag, hcp Zn and F₂ molecules."], "caution": "Some of these results are doubtful; see the notes after them.", "structure": {"cell": {"a": 5.246, "b": 9.483, "c": 8.399, "beta": 109.48}, "sites": [["Ag", "4e", 0.1035, 0.2431, 0.3679], ["Zn", "4e", 0.4883, 0.0061, 0.7919], ["F", "4e", 0.1578, 0.6107, 0.2679], ["F", "4e", 0.1852, 0.6292, 0.6295], ["F", "4e", 0.2578, 0.1409, 0.6529], ["F", "4e", 0.3669, 0.1101, 0.9932], ["F", "4e", 0.3915, 0.1137, 0.3602]], "relaxed_in": "r²SCAN", "before_relaxation": {"source": "a calculated one from the Alexandria database", "space_group": "P2_1/c", "cell": {"a": 5.352, "b": 9.723, "c": 8.555, "beta": 110.02}, "sites": [["Ag", "4e", 0.1043, 0.2436, 0.3692], ["Zn", "4e", 0.4893, 0.0055, 0.7897], ["F", "4e", 0.1594, 0.6098, 0.2646], ["F", "4e", 0.1867, 0.6289, 0.6303], ["F", "4e", 0.2554, 0.1408, 0.6543], ["F", "4e", 0.3688, 0.1087, 0.994], ["F", "4e", 0.3928, 0.1129, 0.3626]]}}, "values": {"formation_energy_eV_per_atom": -1.716, "energy_above_hull_meV_per_atom": 70, "cohesive_energy_eV_per_atom": 2.96, "band_gap_eV": 0.44, "gap_is_direct": true, "least_direct_gap_eV": 0.44, "density_g_per_cm3": 4.52, "volume_Å3_per_atom": 14.07, "magnetic_order": "none", "dimensions_of_bonding": 3, "is_polar": false, "nearest_neighbours_Å": {"Zn–F": 1.88, "Ag–F": 1.93}, "neighbours": {"Ag": "6 F (4 at 1.93 to 2.00 and 2 at 2.46 to 2.47 Å)", "Zn": "6 F at 1.88 to 2.23 Å [ZnF₆ octahedron, uneven bonds, angles 72 to 106°]", "F1, F2 and F5": "1 Ag at 1.93 to 1.96 Å and 1 Zn at 1.96 to 2.01 Å (Ag–F–Zn 143 to 161°)", "F3": "1 Zn at 1.88 Å and 2 Ag at 2.46 and 2.47 Å", "F4": "1 Ag at 2.00 Å and 2 Zn at 2.03 and 2.23 Å"}, "shortest_distances_of_other_pairs_Å": {"Ag–Zn": 3.32, "Zn–Zn": 3.46}, "lowest_mixture_of_other_formulas": [{"formula": "Ag2ZnF8", "space_group": "P2_1/c", "share_of_atoms": 0.786, "formation_energy_eV_per_atom": -1.566, "structure_is_by_analogy": true}, {"formula": "ZnF2", "space_group": "P4_2/mnm", "share_of_atoms": 0.214, "formation_energy_eV_per_atom": -2.591, "structure_is_from": "the Materials Project"}], "energy_above_that_mixture_meV_per_atom": 70}, "notes_on_the_results": {"notes": ["With a gap as narrow as this crystal's, r²SCAN can put the wrong valley lowest, as it does in Ge.", "Through its 6 F, Ag shares an edge with 1 Zn, and corners with 2 Ag (Ag–F–Ag 117°) and 5 Zn. Through its 6 F, Zn shares edges with 1 Ag and 1 Zn, and corners with 5 Ag.", "Another structure of this formula, one from the Materials Project in space group P-1, lies 3 meV per atom below the crystal, which counts as a tie, and its volume is about 4% smaller.", "No lower state came from starting with parallel or opposed spins.", "The band gap is direct, at the zone-boundary point k = (0.5, 0, 0). Here k is in the reciprocal axes of the conventional cell.", "In r²SCAN, a gap as narrow as this crystal's is often half the real one, or less."]}, "run_times": {"relaxation_and_ground_state": ["The learned potential PET-MAD, first guess at the structure, which DFT may not use (28 atoms): 12 s on 4 vCPUs (AMD EPYC).", "r²SCAN single point, 4 runs (28 atoms): from 9 s (24 k-points, spin-polarised) to 29 s (48 k-points, spin-polarised, light settings) on 16 vCPUs (Intel Xeon), summing to 66 s.", "r²SCAN single point (28 atoms, 48 k-points, light settings): 18 s on 4 vCPUs (Intel Xeon).", "r²SCAN relaxation (28 atoms, 48 k-points, 6 steps): 35 s on 16 vCPUs (Intel Xeon).", "r²SCAN single point with band energies, 3 runs (28 atoms, 60 k-points): from 16 s (bands at 17 k-points) to 43 s (bands at 124 k-points) on 16 vCPUs (Intel Xeon), summing to 80 s.", "Together these used 50 vCPU-minutes."]}}